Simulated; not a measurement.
{"material": "amorphous P₂O₅ on SiGe", "family": "amorphous insulators on silicon, germanium and other cubic channels", "design": {"channel": "SiGe", "host": "P", "guest": null, "share": 0.4, "nitrogen": 0}, "what": "one periodic stack of amorphous P₂O₅ and SiGe(001), with two interfaces", "formula": "Ge44O106P36Si44", "method": "A stack is periodic, with two abrupt interfaces on SiGe(001), and has no native oxide, interlayer, hydrogen or fixed charge. The insulator has just enough extra anions to take the electrons of the faces' cut bonds. The channel is an unstrained, ordered cell of eight atoms, and not a random alloy. The insulator was melted and quenched between the faces by the learned potential PET-MAD, with every mass set to 25 u, under restraints that keep the channel whole, its back bonds free of anions, the anions apart and the film unpolarised. Then r²SCAN relaxed it for up to about eight steps at one k-point, with the channel's inner planes held, and lined up the two sides by the potentials at their atoms. The insulator's edges are medians over 6 cells of the glass alone, which PET-MAD quenched and r²SCAN relaxed. They are from PBE0 with 1/ε∞ of exact exchange, in one snapshot of PET-MAD's zero-point and 300 K vibrations. The channel's edges are HSE06's at r²SCAN's lattice, with the valence edge raised as spin–orbit coupling raises r²SCAN's. The code is our DFT code, but for the channel's lattice and spin–orbit shift and the glass's ε∞, which are VASP's.", "check_against_measurements": {"summary": "This method failed its check, against internal photoemission from one group on 12 channels and photoemission from seven groups on silicon. Between channels, a change in the insulator's conduction edge over the channel's valence edge was 0.68 eV off (root mean square), where 0.5 was allowed and predicting no change gives 0.70. A change of insulator was 0.69 eV off for electrons, against 0.64, and 0.87 for holes, against 0.92. Without silica, both were about twice as far off as predicting no change. Against internal photoemission, the conduction edges of insulators other than silica lay 0.5 eV too low on silicon, on average, and 0.5 eV too high on germanium. Barriers for holes were 0.7 eV too high on average, and Al₂O₃'s and HfO₂'s on silicon 0.9 to 2.3 eV too high. Nine of the alloy channels weren't compared, SiGe among them. The channel's gap, which the barrier for electrons subtracts, is unchecked, as are the density, the permittivity and the bonds.", "properties": {}}, "caveats": ["The potential feels no long-range field, and it sets where the ions near the interface end up, and so the interface's dipole. Melting eight pairs again in r²SCAN moved their mean barriers by up to 0.7 eV, and the standard errors leave that out.", "A stack has a gap if r²SCAN gives it over 0.3 eV at its one k-point. The others are averaged in, and the mean is unsound if they are the majority.", "By our own rule, a cell is partly crystallised if its cations' strongest Bragg peak is over half a perfect crystal's. Glassy ones have 0.15 to 0.4 of it, and some lie between.", "The hybrid's gaps of these glasses can miss those of real films by about 2 eV either way. Silica's is 9.9 eV against a measured 8.9 (Afanas'ev and Stesmans, 2000)."], "this_stack": {"electron_barrier_ev": 3.311, "hole_barrier_ev": 4.717, "r2scan_gap_at_one_k_point_ev": 0.096}, "mean_of_all_stacks": {"electron_barrier_ev": 3.925, "hole_barrier_ev": 4.102, "percent_with_a_gap": 50.0}, "partly_crystallised": false, "strongest_bragg_peak_of_the_cations": 0.275, "mean_atom_of_the_channel_faces": {"bonds_to_insulator_anions": 2.438, "bonds_to_insulator_cations": 0.0, "bonds_along_the_face": 0.0, "share_with_under_four_bonds": 0.0}, "largest_force_left_ev_angstrom": 0.113, "quench_ps": 14.4, "structure_from_learned_potential": {"lattice_angstrom": [[11.106, 0.0, 0.0], [0.0, 11.106, 0.0], [0.0, 0.0, 37.299]], "sites_fractional": [["Si", 0.0797, 0.0205, 0.382], ["Ge", 0.2298, 0.2738, 0.3739], ["Si", 0.0342, 0.5263, 0.3613], ["Ge", 0.2502, 0.7324, 0.3624], ["Si", 0.5006, 0.9879, 0.3749], ["Ge", 0.7781, 0.27, 0.3775], ["Si", 0.476, 0.4463, 0.3749], ["Ge", 0.7663, 0.7391, 0.3728], ["Si", 0.1257, 0.3782, 0.3279], ["Ge", 0.377, 0.1299, 0.3409], ["Si", 0.1238, 0.8838, 0.3348], ["Ge", 0.4024, 0.6094, 0.335], ["Si", 0.6181, 0.3562, 0.3351], ["Ge", 0.8875, 0.1209, 0.3367], ["Si", 0.6251, 0.8711, 0.3372], ["Ge", 0.8778, 0.6197, 0.3304], ["Si", 0.9988, 0.2477, 0.2966], ["Ge", 0.2524, 0.0071, 0.2992], ["Si", 0.0031, 0.7547, 0.2975], ["Ge", 0.2567, 0.5062, 0.2961], ["Si", 0.4972, 0.2415, 0.2979], ["Ge", 0.748, 0.002, 0.2995], ["Si", 0.5092, 0.7485, 0.2984], ["Ge", 0.7382, 0.4927, 0.2981], ["Si", 0.1223, 0.125, 0.2605], ["Ge", 0.3778, 0.375, 0.2605], ["Si", 0.1223, 0.625, 0.2605], ["Ge", 0.3778, 0.875, 0.2605], ["Si", 0.6223, 0.125, 0.2605], ["Ge", 0.8778, 0.375, 0.2605], ["Si", 0.6223, 0.625, 0.2605], ["Ge", 0.8778, 0.875, 0.2605], ["Si", 0.0027, 0.0, 0.2233], ["Ge", 0.2472, 0.25, 0.2233], ["Si", 0.0027, 0.5, 0.2233], ["Ge", 0.2472, 0.75, 0.2233], ["Si", 0.5027, 0.0, 0.2233], ["Ge", 0.7472, 0.25, 0.2233], ["Si", 0.5027, 0.5, 0.2233], ["Ge", 0.7472, 0.75, 0.2233], ["Si", 0.1223, 0.375, 0.1861], ["Ge", 0.3778, 0.125, 0.1861], ["Si", 0.1223, 0.875, 0.1861], ["Ge", 0.3778, 0.625, 0.1861], ["Si", 0.6223, 0.375, 0.1861], ["Ge", 0.8778, 0.125, 0.1861], ["Si", 0.6223, 0.875, 0.1861], ["Ge", 0.8778, 0.625, 0.1861], ["Si", 0.0027, 0.25, 0.1489], ["Ge", 0.2472, 0.0, 0.1489], ["Si", 0.0027, 0.75, 0.1489], ["Ge", 0.2472, 0.5, 0.1489], ["Si", 0.5027, 0.25, 0.1489], ["Ge", 0.7472, 0.0, 0.1489], ["Si", 0.5027, 0.75, 0.1489], ["Ge", 0.7472, 0.5, 0.1489], ["Si", 0.1223, 0.125, 0.1117], ["Ge", 0.3778, 0.375, 0.1117], ["Si", 0.1223, 0.625, 0.1117], ["Ge", 0.3778, 0.875, 0.1117], ["Si", 0.6223, 0.125, 0.1117], ["Ge", 0.8778, 0.375, 0.1117], ["Si", 0.6223, 0.625, 0.1117], ["Ge", 0.8778, 0.875, 0.1117], ["Si", 0.0045, 0.0001, 0.0747], ["Ge", 0.2531, 0.2449, 0.0734], ["Si", 0.0046, 0.5059, 0.0714], ["Ge", 0.245, 0.7521, 0.0741], ["Si", 0.5052, 0.9931, 0.0719], ["Ge", 0.743, 0.2534, 0.0739], ["Si", 0.5053, 0.4988, 0.0767], ["Ge", 0.7501, 0.7415, 0.0714], ["Si", 0.1311, 0.3799, 0.0371], ["Ge", 0.389, 0.1234, 0.0336], ["Si", 0.1031, 0.861, 0.0369], ["Ge", 0.4077, 0.648, 0.0425], ["Si", 0.6031, 0.3658, 0.0377], ["Ge", 0.8838, 0.1352, 0.0387], ["Si", 0.6062, 0.8449, 0.0333], ["Ge", 0.8877, 0.6317, 0.028], ["Si", 0.0359, 0.2318, 0.0009], ["Ge", 0.2301, 0.9949, 0.0026], ["Si", 0.9236, 0.7702, 0.9737], ["Ge", 0.2897, 0.5017, 0.0088], ["Si", 0.4654, 0.2794, 0.987], ["Ge", 0.7623, 0.9792, 0.0103], ["Si", 0.568, 0.7284, 0.9756], ["Ge", 0.7315, 0.4944, 0.0019], ["O", 0.8471, 0.2725, 0.7763], ["O", 0.3733, 0.1158, 0.7044], ["O", 0.6835, 0.6395, 0.565], ["O", 0.9541, 0.0022, 0.4073], ["O", 0.4837, 0.7673, 0.4459], ["O", 0.402, 0.9134, 0.3992], ["P", 0.4461, 0.8834, 0.7562], ["P", 0.6931, 0.5098, 0.4159], ["P", 0.7069, 0.2422, 0.7678], ["O", 0.6443, 0.6064, 0.9783], ["O", 0.651, 0.2233, 0.807], ["O", 0.2626, 0.0554, 0.6142], ["O", 0.1809, 0.0009, 0.4144], ["P", 0.273, 0.3626, 0.8468], ["O", 0.0707, 0.8326, 0.888], ["O", 0.4431, 0.6896, 0.9533], ["O", 0.699, 0.6455, 0.4069], ["P", 0.1067, 0.7433, 0.9139], ["O", 0.5834, 0.2946, 0.9602], ["P", 0.4804, 0.0381, 0.8851], ["O", 0.0546, 0.7558, 0.9536], ["O", 0.1918, 0.3876, 0.7374], ["P", 0.6951, 0.3311, 0.9372], ["O", 0.7496, 0.8634, 0.5713], ["O", 0.2568, 0.0109, 0.951], ["P", 0.6526, 0.7616, 0.5739], ["O", 0.4517, 0.5965, 0.7192], ["O", 0.7612, 0.1945, 0.9323], ["O", 0.1564, 0.9096, 0.6556], ["O", 0.0781, 0.6987, 0.6548], ["O", 0.4022, 0.3801, 0.8503], ["O", 0.7153, 0.7884, 0.8806], ["O", 0.4046, 0.8302, 0.7166], ["O", 0.2866, 0.2007, 0.7638], ["O", 0.8908, 0.1355, 0.4744], ["O", 0.2046, 0.4865, 0.862], ["P", 0.4756, 0.7866, 0.6276], ["O", 0.7354, 0.4754, 0.4532], ["P", 0.803, 0.0418, 0.4798], ["O", 0.3954, 0.1882, 0.9564], ["O", 0.5567, 0.4775, 0.4117], ["O", 0.4326, 0.9179, 0.6313], ["P", 0.6096, 0.1337, 0.4323], ["O", 0.0015, 0.4865, 0.4021], ["P", 0.0593, 0.2595, 0.9206], ["O", 0.8455, 0.4541, 0.5124], ["O", 0.1406, 0.3161, 0.4176], ["O", 0.3533, 0.3824, 0.3861], ["O", 0.1145, 0.6018, 0.7569], ["O", 0.0811, 0.3963, 0.9118], ["P", 0.0102, 0.3612, 0.4206], ["O", 0.3589, 0.9905, 0.7616], ["O", 0.5433, 0.822, 0.5525], ["O", 0.067, 0.2573, 0.7763], ["O", 0.3419, 0.7357, 0.5286], ["O", 0.0559, 0.8506, 0.4463], ["P", 0.401, 0.7977, 0.5573], ["O", 0.6656, 0.05, 0.9744], ["O", 0.9649, 0.8577, 0.6241], ["P", 0.3955, 0.6987, 0.7025], ["P", 0.8552, 0.9088, 0.5454], ["O", 0.2495, 0.7454, 0.9226], ["P", 0.6868, 0.9763, 0.7663], ["O", 0.8147, 0.0298, 0.6324], ["O", 0.9282, 0.2748, 0.3998], ["O", 0.3799, 0.3962, 0.9848], ["P", 0.0942, 0.4959, 0.7354], ["O", 0.1992, 0.2214, 0.9278], ["O", 0.8352, 0.9162, 0.4585], ["P", 0.7353, 0.8203, 0.9176], ["P", 0.0758, 0.4907, 0.8793], ["O", 0.7862, 0.894, 0.7639], ["P", 0.3755, 0.8155, 0.4296], ["P", 0.9559, 0.2811, 0.7492], ["O", 0.4734, 0.9093, 0.8814], ["O", 0.6099, 0.782, 0.6159], ["O", 0.8857, 0.791, 0.4047], ["O", 0.1979, 0.2578, 0.8555], ["P", 0.1777, 0.6038, 0.6678], ["O", 0.1363, 0.0317, 0.4826], ["O", 0.2438, 0.5945, 0.9701], ["P", 0.2986, 0.128, 0.9345], ["O", 0.7132, 0.1096, 0.752], ["P", 0.6961, 0.0725, 0.9352], ["P", 0.3073, 0.7142, 0.9602], ["P", 0.8737, 0.4973, 0.4768], ["O", 0.2456, 0.5432, 0.6401], ["P", 0.9258, 0.9948, 0.6155], ["O", 0.9721, 0.4244, 0.7413], ["O", 0.8828, 0.9031, 0.9865], ["O", 0.6488, 0.3308, 0.7457], ["O", 0.6735, 0.3811, 0.902], ["O", 0.6114, 0.0333, 0.4018], ["O", 0.9494, 0.21, 0.7168], ["O", 0.9928, 0.1821, 0.8967], ["O", 0.5735, 0.0856, 0.915], ["O", 0.778, 0.9946, 0.5191], ["O", 0.2399, 0.3856, 0.8014], ["O", 0.9172, 0.6117, 0.4624], ["O", 0.3588, 0.1035, 0.8967], ["O", 0.2851, 0.7318, 0.4102], ["O", 0.299, 0.8135, 0.9868], ["P", 0.0994, 0.8113, 0.6294], ["O", 0.3542, 0.9269, 0.5676], ["O", 0.1663, 0.7895, 0.5967], ["O", 0.5706, 0.9426, 0.7434], ["O", 0.2569, 0.6912, 0.6927], ["O", 0.4779, 0.1032, 0.5915], ["O", 0.7047, 0.2249, 0.4191], ["O", 0.1341, 0.1282, 0.9977], ["O", 0.2871, 0.8792, 0.4585], ["O", 0.8371, 0.7494, 0.9375], ["O", 0.6706, 0.0649, 0.466], ["O", 0.0445, 0.0687, 0.6215], ["O", 0.9264, 0.8204, 0.5266], ["O", 0.4047, 0.7277, 0.5961], ["O", 0.1657, 0.041, 0.7284], ["O", 0.1285, 0.6324, 0.3663], ["P", 0.6486, 0.1085, 0.8325], ["O", 0.0069, 0.2741, 0.9595], ["O", 0.1053, 0.1492, 0.3659], ["P", 0.1665, 0.9516, 0.4536], ["O", 0.5176, 0.1151, 0.8509], ["O", 0.9613, 0.3838, 0.4585], ["O", 0.9212, 0.9968, 0.5719], ["O", 0.629, 0.0012, 0.805], ["O", 0.9722, 0.4817, 0.856], ["O", 0.7718, 0.9672, 0.9204], ["P", 0.9319, 0.8868, 0.4298], ["P", 0.2007, 0.303, 0.7717], ["O", 0.0814, 0.6079, 0.9043], ["O", 0.4589, 0.7175, 0.6618], ["O", 0.4535, 0.7928, 0.7837], ["P", 0.2896, 0.0822, 0.733], ["O", 0.628, 0.8187, 0.945], ["O", 0.099, 0.5209, 0.6929], ["O", 0.489, 0.1763, 0.4403], ["P", 0.387, 0.0159, 0.6005], ["P", 0.1632, 0.0563, 0.6493], ["O", 0.7657, 0.4416, 0.3872], ["O", 0.7803, 0.399, 0.9635], ["O", 0.7473, 0.0965, 0.8575]]}, "structure_after_r2scan": {"lattice_angstrom": [[11.106, 0.0, 0.0], [0.0, 11.106, 0.0], [0.0, 0.0, 37.299]], "sites_fractional": [["Si", 0.0781, 0.0217, 0.3834], ["Ge", 0.2291, 0.2771, 0.3749], ["Si", 0.0327, 0.5301, 0.3629], ["Ge", 0.2481, 0.7299, 0.3648], ["Si", 0.4959, 0.9895, 0.3737], ["Ge", 0.7768, 0.2728, 0.3785], ["Si", 0.4743, 0.4471, 0.3759], ["Ge", 0.7623, 0.7422, 0.373], ["Si", 0.1235, 0.3807, 0.3294], ["Ge", 0.3738, 0.1325, 0.3412], ["Si", 0.1251, 0.8835, 0.3364], ["Ge", 0.3989, 0.6095, 0.336], ["Si", 0.6155, 0.3585, 0.3349], ["Ge", 0.8807, 0.123, 0.3366], ["Si", 0.6212, 0.8702, 0.3371], ["Ge", 0.8767, 0.623, 0.3317], ["Si", 0.9989, 0.248, 0.2973], ["Ge", 0.2517, 0.0064, 0.2996], ["Si", 0.0033, 0.7555, 0.298], ["Ge", 0.2553, 0.5048, 0.2965], ["Si", 0.4969, 0.2413, 0.298], ["Ge", 0.7467, 0.0009, 0.2994], ["Si", 0.5066, 0.7455, 0.2983], ["Ge", 0.7391, 0.4936, 0.2982], ["Si", 0.1223, 0.125, 0.2605], ["Ge", 0.3778, 0.375, 0.2605], ["Si", 0.1223, 0.625, 0.2605], ["Ge", 0.3778, 0.875, 0.2605], ["Si", 0.6223, 0.125, 0.2605], ["Ge", 0.8778, 0.375, 0.2605], ["Si", 0.6223, 0.625, 0.2605], ["Ge", 0.8778, 0.875, 0.2605], ["Si", 0.0027, 0.0, 0.2233], ["Ge", 0.2472, 0.25, 0.2233], ["Si", 0.0027, 0.5, 0.2233], ["Ge", 0.2472, 0.75, 0.2233], ["Si", 0.5027, 0.0, 0.2233], ["Ge", 0.7472, 0.25, 0.2233], ["Si", 0.5027, 0.5, 0.2233], ["Ge", 0.7472, 0.75, 0.2233], ["Si", 0.1223, 0.375, 0.1861], ["Ge", 0.3778, 0.125, 0.1861], ["Si", 0.1223, 0.875, 0.1861], ["Ge", 0.3778, 0.625, 0.1861], ["Si", 0.6223, 0.375, 0.1861], ["Ge", 0.8778, 0.125, 0.1861], ["Si", 0.6223, 0.875, 0.1861], ["Ge", 0.8778, 0.625, 0.1861], ["Si", 0.0027, 0.25, 0.1489], ["Ge", 0.2472, 0.0, 0.1489], ["Si", 0.0027, 0.75, 0.1489], ["Ge", 0.2472, 0.5, 0.1489], ["Si", 0.5027, 0.25, 0.1489], ["Ge", 0.7472, 0.0, 0.1489], ["Si", 0.5027, 0.75, 0.1489], ["Ge", 0.7472, 0.5, 0.1489], ["Si", 0.1223, 0.125, 0.1117], ["Ge", 0.3778, 0.375, 0.1117], ["Si", 0.1223, 0.625, 0.1117], ["Ge", 0.3778, 0.875, 0.1117], ["Si", 0.6223, 0.125, 0.1117], ["Ge", 0.8778, 0.375, 0.1117], ["Si", 0.6223, 0.625, 0.1117], ["Ge", 0.8778, 0.875, 0.1117], ["Si", 0.0032, 0.0009, 0.0748], ["Ge", 0.2536, 0.2441, 0.0738], ["Si", 0.0047, 0.5055, 0.0724], ["Ge", 0.245, 0.7515, 0.0748], ["Si", 0.5051, 0.9923, 0.0724], ["Ge", 0.7433, 0.2531, 0.0748], ["Si", 0.5049, 0.4992, 0.0777], ["Ge", 0.7507, 0.7388, 0.0718], ["Si", 0.132, 0.3819, 0.0381], ["Ge", 0.3884, 0.1203, 0.0342], ["Si", 0.1016, 0.8586, 0.0378], ["Ge", 0.4092, 0.6501, 0.0431], ["Si", 0.6017, 0.3646, 0.0396], ["Ge", 0.8825, 0.1373, 0.0387], ["Si", 0.6055, 0.842, 0.0343], ["Ge", 0.8882, 0.6288, 0.0289], ["Si", 0.0377, 0.2321, 0.0033], ["Ge", 0.2298, 0.9937, 0.005], ["Si", 0.927, 0.7674, 0.9772], ["Ge", 0.2932, 0.5003, 0.0114], ["Si", 0.4677, 0.2753, 0.9925], ["Ge", 0.7642, 0.9765, 0.0128], ["Si", 0.5709, 0.7281, 0.9785], ["Ge", 0.7308, 0.4919, 0.0052], ["O", 0.823, 0.3077, 0.783], ["O", 0.2812, 0.1137, 0.699], ["O", 0.6262, 0.6751, 0.5754], ["O", 0.9526, 0.0017, 0.409], ["O", 0.4887, 0.783, 0.4486], ["O", 0.4, 0.9211, 0.4006], ["P", 0.4042, 0.9376, 0.7598], ["P", 0.6913, 0.5129, 0.416], ["P", 0.6856, 0.269, 0.7738], ["O", 0.6421, 0.6034, 0.9818], ["O", 0.6354, 0.2311, 0.812], ["O", 0.1967, 0.0923, 0.6185], ["O", 0.1773, 0.0019, 0.4167], ["P", 0.2714, 0.3424, 0.8484], ["O", 0.0638, 0.8122, 0.89], ["O", 0.4455, 0.6939, 0.956], ["O", 0.6922, 0.6484, 0.4068], ["P", 0.1083, 0.7305, 0.9169], ["O", 0.5857, 0.2825, 0.9646], ["P", 0.4787, 0.0312, 0.8884], ["O", 0.0571, 0.7442, 0.9566], ["O", 0.1595, 0.4466, 0.7452], ["P", 0.6931, 0.3249, 0.9412], ["O", 0.6766, 0.9044, 0.5708], ["O", 0.2535, 0.0128, 0.9526], ["P", 0.5875, 0.7981, 0.5778], ["O", 0.3917, 0.6344, 0.726], ["O", 0.762, 0.1901, 0.935], ["O", 0.0843, 0.9711, 0.6648], ["O", 0.0189, 0.7578, 0.6684], ["O", 0.4021, 0.3388, 0.8498], ["O", 0.7212, 0.7809, 0.8832], ["O", 0.384, 0.8711, 0.7208], ["O", 0.2492, 0.2424, 0.7556], ["O", 0.8818, 0.1397, 0.476], ["O", 0.224, 0.4618, 0.8708], ["P", 0.4119, 0.822, 0.6328], ["O", 0.7352, 0.4809, 0.4534], ["P", 0.7954, 0.0436, 0.4788], ["O", 0.3939, 0.1889, 0.9591], ["O", 0.5552, 0.4781, 0.4127], ["O", 0.3548, 0.9463, 0.6393], ["P", 0.6028, 0.1357, 0.4304], ["O", 0.9922, 0.484, 0.4026], ["P", 0.0572, 0.2465, 0.9227], ["O", 0.8421, 0.4626, 0.5133], ["O", 0.1372, 0.3188, 0.4196], ["O", 0.3542, 0.3813, 0.3887], ["O", 0.0979, 0.6546, 0.7725], ["O", 0.0576, 0.3808, 0.9096], ["P", 0.0067, 0.3618, 0.4222], ["O", 0.2976, 0.0269, 0.7619], ["O", 0.4739, 0.8398, 0.5548], ["O", 0.043, 0.2994, 0.7808], ["O", 0.2613, 0.7685, 0.5362], ["O", 0.0547, 0.847, 0.4471], ["P", 0.3322, 0.8275, 0.563], ["O", 0.6651, 0.0425, 0.976], ["O", 0.9022, 0.9008, 0.6323], ["P", 0.351, 0.7416, 0.7082], ["P", 0.8032, 0.9212, 0.5499], ["O", 0.2505, 0.7428, 0.9249], ["P", 0.6544, 0.0101, 0.7625], ["O", 0.7477, 0.0701, 0.6325], ["O", 0.9229, 0.2718, 0.4034], ["O", 0.3817, 0.3923, 0.9881], ["P", 0.064, 0.5558, 0.7498], ["O", 0.2014, 0.2257, 0.9287], ["O", 0.8382, 0.9164, 0.4611], ["P", 0.74, 0.8152, 0.92], ["P", 0.0877, 0.4829, 0.8809], ["O", 0.7207, 0.9137, 0.7459], ["P", 0.3792, 0.8218, 0.4308], ["P", 0.929, 0.3397, 0.7567], ["O", 0.4683, 0.9021, 0.8872], ["O", 0.543, 0.8357, 0.6191], ["O", 0.8807, 0.791, 0.4065], ["O", 0.184, 0.2445, 0.8529], ["P", 0.1204, 0.6631, 0.6796], ["O", 0.1319, 0.0237, 0.4853], ["O", 0.2493, 0.5915, 0.9719], ["P", 0.299, 0.1295, 0.9368], ["O", 0.7031, 0.1422, 0.7542], ["P", 0.697, 0.0677, 0.9372], ["P", 0.3091, 0.713, 0.9626], ["P", 0.8719, 0.5025, 0.4774], ["O", 0.1787, 0.5937, 0.6519], ["P", 0.8622, 0.0331, 0.6181], ["O", 0.9436, 0.4847, 0.7589], ["O", 0.886, 0.9018, 0.9888], ["O", 0.6172, 0.3582, 0.7547], ["O", 0.6669, 0.3771, 0.9066], ["O", 0.6092, 0.0411, 0.3986], ["O", 0.9225, 0.2942, 0.7205], ["O", 0.9974, 0.1529, 0.9027], ["O", 0.5746, 0.0823, 0.9167], ["O", 0.7566, 0.0018, 0.5178], ["O", 0.2365, 0.3973, 0.8052], ["O", 0.917, 0.6173, 0.4636], ["O", 0.3608, 0.1034, 0.8991], ["O", 0.2969, 0.7304, 0.4116], ["O", 0.2957, 0.8127, 0.9889], ["P", 0.0371, 0.864, 0.6404], ["O", 0.2964, 0.9597, 0.5742], ["O", 0.1126, 0.8359, 0.6098], ["O", 0.5162, 0.0224, 0.7503], ["O", 0.2103, 0.753, 0.7007], ["O", 0.42, 0.1309, 0.6019], ["O", 0.6942, 0.2327, 0.4194], ["O", 0.1363, 0.1292, 0.0007], ["O", 0.2859, 0.8792, 0.4596], ["O", 0.8407, 0.7463, 0.9407], ["O", 0.6665, 0.0608, 0.4625], ["O", 0.9767, 0.1125, 0.624], ["O", 0.8695, 0.8141, 0.5411], ["O", 0.3423, 0.7583, 0.602], ["O", 0.0905, 0.084, 0.7389], ["O", 0.1283, 0.6315, 0.3732], ["P", 0.647, 0.1108, 0.8352], ["O", 0.0082, 0.2706, 0.9615], ["O", 0.1106, 0.1509, 0.3691], ["P", 0.1639, 0.9488, 0.4552], ["O", 0.5159, 0.0982, 0.8521], ["O", 0.9602, 0.3894, 0.4602], ["O", 0.8656, 0.0167, 0.5753], ["O", 0.648, 0.0088, 0.8051], ["O", 0.003, 0.4951, 0.8517], ["O", 0.7735, 0.9635, 0.922], ["P", 0.9308, 0.8855, 0.431], ["P", 0.1764, 0.3413, 0.7734], ["O", 0.0951, 0.5906, 0.9092], ["O", 0.4093, 0.7483, 0.6669], ["O", 0.421, 0.8556, 0.7893], ["P", 0.2179, 0.1096, 0.7338], ["O", 0.6325, 0.8142, 0.9471], ["O", 0.0474, 0.5896, 0.7084], ["O", 0.481, 0.1707, 0.44], ["P", 0.3225, 0.0481, 0.6076], ["P", 0.0959, 0.1132, 0.6522], ["O", 0.7638, 0.4448, 0.3875], ["O", 0.7792, 0.3933, 0.9671], ["O", 0.7453, 0.1059, 0.8603]]}, "definitions": "The barrier for holes is the channel's valence edge less the insulator's, and that for electrons is the insulator's conduction edge less the channel's. By our own rule, the glass's valence edge passes over one filled level for every 20 anions, which in oxides usually puts it 0.2 to 0.7 eV under the highest, and with nitrogen can put it further. Its conduction edge passes over up to as many empty levels that are spread over fewer than ten atoms.", "run_times": ["r²SCAN and HSE06 on the channel's crystal in our DFT code (8 atoms): 40 s on 16 vCPUs (AMD EPYC).", "melt, quench and vibrations of the glass with PET-MAD, 6 runs (112 atoms): 2,227 to 4,585 s each on 4 vCPUs (AMD EPYC).", "r²SCAN relaxation of the glass in our DFT code, 6 runs (112 atoms): 419 to 1,302 s each on 16 vCPUs (AMD EPYC, Intel Xeon).", "levels of the glass in our DFT code, once with HSE06 and twice with dielectric-dependent PBE0, 6 runs (112 atoms): 231 to 445 s each on 16 vCPUs (AMD EPYC, Intel Xeon).", "melt and quench of the insulator on the channel with PET-MAD, 10 runs (230 atoms): 1,187 to 2,757 s each on 16 vCPUs (AMD EPYC).", "r²SCAN relaxation of the stack in our DFT code, 10 runs (230 atoms): 268 to 618 s each on 16 vCPUs (AMD EPYC, Intel Xeon)."]}